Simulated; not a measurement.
{"formula": "Pt5Ge", "space_group": "P-1", "property": "electric field gradients and quadrupole couplings", "method": {"name": "r²SCAN", "program": "dft", "known_error": "These runs use's own PAW data, which differ from the ground state's."}, "notes": ["The gradients are for atoms at rest. Vzz is the tensor's principal value of largest size. A coupling is the size of eQVzz/h, for the isotope's tabulated quadrupole moment Q (Stone, IAEA, INDC(NDS)-0833, 2021). A site's number counts its element's sites in the structure's order.", "Spin–orbit coupling is left out, which can move the gradients at and beside Pt. In our tests it moved some heavy elements' by next to nothing, and Bi's in Bi₂Se₃ by over half."], "caution": "Some of these results are doubtful; see the notes after them.", "structure": {"cell": {"a": 4.382, "b": 4.774, "c": 5.472, "alpha": 116.02, "beta": 97.06, "gamma": 108.95}, "sites": [["Pt", "1a", 0, 0, 0], ["Pt", "2i", 0.322, 0.6281, 0.684], ["Pt", "2i", 0.3296, 0.7113, 0.2095], ["Ge", "1b", 0, 0, 0.5]], "relaxed_in": "r²SCAN", "starting_structure": "a calculated one from the Alexandria database"}, "values": {"sites": {"Pt1": {"Vzz_1e21_V_per_m2": 11.1, "asymmetry": 0.35, "Vzz_axis": "towards a neighbouring Ge"}, "Pt2": {"Vzz_1e21_V_per_m2": 4.87, "asymmetry": 0.56, "Vzz_axis": "at 26° to its shortest bond (to Ge)"}, "Pt3": {"Vzz_1e21_V_per_m2": -9.31, "asymmetry": 0.82, "Vzz_axis": "at 87° to its shortest bond (to Ge)"}, "Ge": {"Vzz_1e21_V_per_m2": 9.0, "asymmetry": 0.75, "isotope": "73Ge", "quadrupole_coupling_size_MHz": 42.7, "highest_NQR_line_MHz": 6.78}}}, "ground_state": {"method": "r²SCAN", "program": "dft", "energy_above_hull_meV_per_atom": 75, "magnetic_order": "none"}, "notes_on_the_results": {"notes": ["By Löwdin's projections in the DFT code, Pt1's d orbitals hold 8.99 electrons, and dxy + dx²−y² − (dxz + dyz)/2 − dz² is −0.05, with z along the axis of Vzz; Pt2's d orbitals hold 9.00 electrons, and dxy + dx²−y² − (dxz + dyz)/2 − dz² is +0.04, with z along the axis of Vzz; Pt3's d orbitals hold 9.00 electrons, and dxy + dx²−y² − (dxz + dyz)/2 − dz² is +0.04, with z along the axis of Vzz. These counts move charge from anions to cations, so they compare only between sites with like neighbours, and to about 0.03 electron. A positive imbalance makes Vzz more positive, but uneven p orbitals, which aren't counted, often outweigh it.", "The gradient at Pt1, Pt2 and Pt3 is what is left of large parts that cancel.", "At Ge, a coarser mesh of k-points may change the gradient by up to a quarter, or by 0.04 × 10²¹ V/m² where it is small.", "We haven't compared a gradient at Pt1, Pt2 and Pt3 with measurement, so the known error doesn't cover it.", "Where the asymmetry is near 1, Vzz's sign and axis say little.", "The remaining notes are on the crystal's structure and ground state.", "Another structure of this formula, one built by analogy with a form of Pd₅Ge, in space group C2/m, lies 59 meV per atom below the crystal."]}, "run_times": {"this_property": ["r²SCAN single point with electric field gradients (6 atoms, 4,560 k-points): 77 s on 16 vCPUs (Intel Xeon).", "r²SCAN single point with electric field gradients on a coarser k-mesh as a check (6 atoms, 2,160 k-points): 25 s on 16 vCPUs (Intel Xeon).", "r²SCAN single point (6 atoms, 990 k-points): 18 s on 16 vCPUs (AMD EPYC).", "Together these used 32 vCPU-minutes."]}}